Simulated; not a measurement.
{"formula": "KH3Se2O8", "space_group": "P2_1/c", "property": "point defect", "of": {"defect": "H vacancy", "site": ["H", "4e", 0.2288, 0.5744, 0.4996]}, "method": {"name": "HSE06 supercell at one k-point, with the atoms held where r²SCAN left them after a search in PBEsol, and corrected for its size", "program": "VASP 6.6.1, with our DFT code for the band gap and the permittivities, and pydefect 0.10.1 for the correction"}, "notes": ["Only the nearest neighbours are listed, so longer bonds may be left out.", "The remaining notes are on the crystal's structure and ground state.", "The gap in r²SCAN is typically 20 to 30% too narrow, by our tests."], "caution": "Some of these results are doubtful; see the notes after them.", "structure": {"cell": {"a": 7.87, "b": 11.998, "c": 8.688, "beta": 111.07}, "sites": [["K", "4e", 0.1343, 0.2473, 0.0471], ["H", "4e", 0.2288, 0.5744, 0.4996], ["H", "4e", 0.2602, 0.6254, 0.8465], ["H", "4e", 0.3504, 0.571, 0.2029], ["Se", "4e", 0.0564, 0.4996, 0.2549], ["Se", "4e", 0.4315, 0.7163, 0.0763], ["O", "4e", 0.0485, 0.62, 0.7645], ["O", "4e", 0.0697, 0.1095, 0.278], ["O", "4e", 0.192, 0.0041, 0.649], ["O", "4e", 0.1933, 0.4964, 0.4625], ["O", "4e", 0.2497, 0.7098, 0.5442], ["O", "4e", 0.3782, 0.2206, 0.8802], ["O", "4e", 0.3975, 0.6345, 0.9066], ["O", "4e", 0.46, 0.626, 0.2347]], "relaxed_in": "r²SCAN", "starting_structure": "a measured one from the Crystallography Open Database"}, "values": {"host_band_gap_eV": 5.83, "stable_charges": [1, -1], "transition_levels": [{"charges": "+1/-1", "above_valence_band_eV": 1.78, "below_conduction_band_eV": 4.04}]}, "ground_state": {"method": "r²SCAN", "program": "our DFT code", "energy_above_hull_meV_per_atom": 2, "magnetic_order": "none"}, "notes_on_the_results": {"notes": ["Charges from +1 to −1 were calculated, in a supercell of 112 atoms whose images lie 9.4 Å apart. There, at one mean-value k-point, away from Γ, VASP relaxed eight defect structures with PBEsol, and then, with r²SCAN, the best at each charge that the defect held. A relaxation stops, often at its first step in the second functional, once it is predicted to gain under 4 meV more in the first or 8 meV in the second, and that gain is counted. One that runs out of steps may have up to 50 meV left. The size correction (after Kumagai and Oba) uses a static permittivity of 4.6 to 5.8 by axis. Of three sites it is on the one that is lowest at a charge of −1, by 0.09 and 0.17 eV in PBEsol. Its other charges were started only there, and on another site its levels may differ.", "VASP then ran HSE06 on three of the defect's structures and on the perfect cell, with the atoms held. Those are the states that were stable in r²SCAN or might become so, and the hybrid hasn't tested any other charge. The valence-band top is the perfect cell's highest level, moved by r²SCAN's step from its k-point to the true top, and the gap of 5.8 eV is HSE06's by our DFT code.", "As the Fermi level rises through the gap, the defect's charge goes from +1 to −1. (+1/−1) lies 1.78 eV above the valence-band top and 4.04 eV below the conduction-band bottom. It takes more than one electron at once (negative U), and there the charge 0 lies 0.26 eV higher.", "Counting from the valence-band top, the study from r²SCAN's energies, in the same gap, has (+1/−1) at 1.79 eV.", "At a charge of −1, its nearest O (at first 1.00 Å away) moves about 0.15 Å outwards. At a charge of +1, one O atom nearby moves 1.0 Å towards the site, and then has 1 H at 1.47 Å and 1 Se at 1.64 Å, while 3 other O atoms move 0.7 to 0.9 Å, and two O have formed a bond of 1.43 Å.", "At a charge of +1, HSE06 leaves a force of 0.7 eV/Å, net of any in the perfect cell, on an atom, so that state might gain up to some tenths of an eV by relaxing.", "HSE06 often makes so wide a gap too narrow, by a few tenths of an eV or, in the widest, by over 2 eV, so levels may lie further from one edge or both than is given, and one just inside the true gap may be missed."], "on_the_method": {"known_error": "This sort of defect wasn't checked systematically, but donors' levels deeper than 0.1 eV were 0.3 eV from measured ones on average, and anion vacancies' 0.5 eV."}}, "run_times": {"this_property": ["Our DFT code, r²SCAN single point (56 atoms, 12 k-points): 16 s on 16 vCPUs (Intel Xeon).", "Our DFT code, HSE06 single point with band energies (56 atoms, 8 k-points, bands at 1 k-point): 4.1 min on 32 vCPUs (Intel Xeon).", "Our DFT code, r²SCAN single point with band energies (56 atoms, 24 k-points, bands at 4 k-points): 23 s on 16 vCPUs (Intel Xeon).", "Our DFT code, r²SCAN DFPT Γ-point phonons, permittivity and Born charges with their ground state (56 atoms, 12 k-points, further k-points of its own for the field's response): 4.4 min on 16 vCPUs (Intel Xeon).", "pydefect, finite-size charge corrections, 9 runs: 2 to 3 s each on 4 vCPUs, summing to 24 s.", "Its runs, timed or not, include those on the perfect crystal, and the semilocal search for the defect's structures."]}}